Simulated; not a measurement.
{"formula": "LaAu2Zn", "space_group": "Pnma", "property": "Bader charges", "method": {"name": "r²SCAN, with Bader's analysis of the density", "program": "our DFT code", "known_error": "In our tests on over 100 crystals, our DFT code's and VASP's mean charges of an element differed by 0.01 e in the median, and by about 0.3 e at most, in perchlorates, where our DFT code's match a calculation with all the electrons."}, "notes": ["A Bader charge is not an oxidation state: in a salt it's usually smaller, and in an alloy it also counts how the atoms share the space.", "Our own script averages the atoms' charges, and gives any maximum of the density on a bond between two like atoms of a non-metal or metalloid to those atoms.", "Electrons between the atoms, as in an electride, count as an atom's unless the density has a maximum there.", "The values leave out spin–orbit coupling."], "values": {"mean_charges_e": {"La": 1.61, "Au": -0.93, "Zn": 0.25}, "mean_basin_volumes_Å3": {"La": 21.7, "Au": 24.7, "Zn": 14.0}}, "structure": {"cell": {"a": 8.093, "b": 7.276, "c": 5.781}, "sites": [["La", "4c", 0.0463, 0.25, 0.1468], ["Au", "8d", 0.1817, 0.0548, 0.5989], ["Zn", "4c", 0.3856, 0.25, 0.8597]], "relaxed_in": "r²SCAN", "starting_structure": "a calculated one from the Open Quantum Materials Database"}, "ground_state": {"method": "r²SCAN", "program": "our DFT code", "energy_above_hull_meV_per_atom": 19, "magnetic_order": "none"}, "notes_on_the_results": {"notes": ["The remaining notes are on the crystal's structure and ground state.", "The crystal lies 19 meV per atom above another structure of this formula, one built by analogy with a form of PrAu₂Zn, in space group Pnma too but with its atoms arranged differently."]}, "run_times": {"this_property": ["Our DFT code, r²SCAN single point with Bader charges (16 atoms, 280 k-points): 28 s on 16 vCPUs (Intel Xeon)."]}}